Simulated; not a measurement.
{"reaction": "[La(C₂H₄NO₂)(H₂O)₈]²⁺ + C₂H₄NO₂⁻ ⇌ [La(C₂H₄NO₂)₂(H₂O)₅]⁺ + 3 H₂O", "what": "Binding of C₂H₄NO₂⁻, to give La(III) with 2 × glycinate, at a net charge of +1", "ligand": {"name": "glycinate", "as_a_neutral_molecule": "C₂H₅NO₂", "SMILES_without_its_movable_protons,_and_with_its_donors_numbered": "[NH2:1]CC([O-:2])=[O:3]"}, "about": "An equilibrium in water at 25 °C and infinite dilution, of the sort that decides what wet etches, cleans and polishes dissolve and keep in solution. A complex here has one central atom, and is given in its lowest form found, with whatever number of bound waters that has. Ions and ligands are crossed to fill series, so many of these species would really precipitate, polymerise or react further, or form too slowly to be seen, and none of that is considered.", "series": ["Binding of C₂H₄NO₂⁻, to give M(III) with 2 × glycinate, at a net charge of +1", "Binding of L, with a charge of −1, to give La(III) with 2 × L, at a net charge of +1", "Binding of C₂H₄NO₂⁻, to give La(III) with n × glycinate, at a net charge of +3 − n"], "method": {"solvent": "There are two models of the water, both inside a continuum. The fuller one gives each solute 12 explicit outer waters, beyond any that are bound to its centre. The other has no outer waters. The continuum has no hydrogen bonds, and hydrates small or highly charged ions too weakly, so without outer waters a reaction that neutralises charge is often too favourable by many powers of ten.", "structures": "The learned potential OrbMol-v2, with a cheap continuum and corrections from DFT, searched the number of bound waters, the donors, the protons' places, the shape and the conformation. The lowest forms were then relaxed in B3LYP-D4 by PySCF, in C-PCM water with SMD's radii, with def2-SVP on H to F, def2-TZVP on heavier atoms (less the main groups' f functions), and diffuse functions on N, chalcogens and halogens. They were ranked by their free energy in ωB97M-V, the main method, less 8 kJ/mol for each bound water, which is our estimate of its gain from outer waters. The lowest was given outer waters, as were any close second and any likely form with one or two more bound waters, which may last only among outer ones. The lowest of those was then taken, by that method and the potential's vibrations, or by DFT's own where those were in doubt. It's used in every method. The model with no outer waters uses the form from which that cluster was begun, which needn't be its own lowest. Except under its clusters, a species is described below as it is with no outer waters.", "outer_waters": "The learned potential searched about 250 arrangements of the outer waters on that form, and B3LYP-D4 relaxed the whole of the likeliest cluster in which the solute keeps its protons and ligands. Its vibrations are from one-sided differences of DFT's forces, less the potential's estimate of their anharmonic error. A solute X has the chemical potential of X(H₂O)₁₂, less that of (H₂O)₁₂ at a twelfth of the liquid's concentration. One minimum so stands for the liquid's many arrangements. Bound waters may come off as it relaxes, which leaves more than 12 outer ones, and those further ones are subtracted at water's own chemical potential. The solute's conformation isn't searched again among the waters, so it may keep an inner hydrogen bond that they would really open. A free ligand, or an ion with only water's ligands, usually has the mean of two or three independent searches. Any CCSD(T) value with outer waters is ωB97M-V's, plus what CCSD(T) changes in the reaction without them, in which each proton is for this counted as H₃O⁺ less H₂O. There is none if a species has another form among the waters.", "free_energies": "All methods share the terms for nuclear motion: a rigid rotor with B3LYP-D4's unscaled harmonic vibrations, from differences of its forces, with Grimme's free-rotor entropy for modes under about 100 cm⁻¹. Small imaginary wavenumbers, which waters' nearly free turns often give, count as real. The terms include the spin's multiplicity and the symmetry number, which for a complex and its clusters is that of its donors on the nearest ideal polyhedron, halved if it's chiral and its ligand isn't. A linear complex has the whole molecule's, if that is larger. Other forms, conformers and orbital degeneracy aren't counted. Solutes are at 1 mol/L, and water is the pure liquid.", "stand_ins": "So it searched again, with a closed-shell element standing in for the centre, for the forms and outer waters of [La(C₂H₄NO₂)(H₂O)₈]²⁺, and for the forms and outer waters of [La(C₂H₄NO₂)₂(H₂O)₅]⁺. DFT relaxed both results with the real element, and the second was taken if it was clearly lower or a new form.", "energies": "Final energies are single points by PySCF, in the def2-TZVPD basis with density fitting, in SMD's continuum of water at 25 °C, with SMD18's radii for Br and I and at least 2 Å for each metal. Elements past Kr have def2's scalar-relativistic core potentials, and there is no other relativity, no spin–orbit coupling and no counterpoise correction. The second continuum is C-PCM, with 1.2 times the van der Waals radii (1.32 Å for H, and at least 2.4 Å for metals) and no surface tensions. The values in a vacuum are on the same structures. There most ions with two or more negative charges don't bind their last electrons, which only the basis holds in.", "water": "With outer waters, a water molecule's chemical potential is the step from (H₂O)₁₂ to (H₂O)₁₃, by the means of about 16 searches of each. Without them, it's that of one molecule in the continuum, at 55.34 mol/L.", "properties": "Charges, spins and Wiberg's bond orders are of ωB97M-V's orbitals in SMD, in intrinsic atomic orbitals that are built on the free atoms' Hartree–Fock orbitals. The frontier levels are that calculation's too, where the lowest empty one is often a diffuse state, and the dipole is about the centre of mass.", "tests": "Of 464 species that were searched again with twice the starts, 13 came out over 14 kJ/mol lower with outer waters, which is 2.5 powers of ten in a constant, and 13 as much higher. The largest fall was 25 kJ/mol. Of 925 searches of outer waters on ions that had several, 1 ended over 25 kJ/mol above their middle one, or the lower of two. Such a stray is left out, but wouldn't be noticed in a complex with a ligand, which nearly always has only one. In 189 reactions with no outer waters, ωB97M-V/def2-QZVPPD was 2.9 kJ/mol from the main method on average (4.2% of their free energies' mean size). In 189 reactions with no outer waters, ωB97M-V by Psi4 was 0.9 kJ/mol from the main method on average (1.3% of their free energies' mean size).", "runs": "The runs below include those on rival forms, whose warnings needn't apply to the forms that are used."}, "results": [{"model": "with 12 outer waters", "equation": "[La(C₂H₄NO₂)(H₂O)₈]²⁺ + C₂H₄NO₂⁻ ⇌ [La(C₂H₄NO₂)₂(H₂O)₅]⁺ + 3 H₂O", "known_error": "Against 553 binding constants that were measured, or follow from measured constants, ωB97M-V's values with 12 outer waters were 2.5 powers of ten off on average (50% of their mean size), with a mean error of +1.8. The other methods' average misses were: PBE0-D3(BJ) 3.3, r²SCAN-D4 2.9, CCSD(T) 2.5 (on 131). Between like-charged cases that differ only in the ion or the ligand, the 2741 changes were off by 67% of their measured mean size, and 92% of the 1754 of a power of ten or more had the right sign. Within one oxidation state, the 2708 changes were off by 67% of their measured mean size, and 92% of the 1736 of a power of ten or more had the right sign. The check of ωB97M-V, whose marks were 2 powers of ten, 50% and 85%, was missed. For the 172 with a ligand that we class, like this one, as binding by two donors, the mean error was +2.3, with a standard deviation of 1.8. For the 137 with this case's charges, the mean error was +1.3, with a standard deviation of 2.0. For the 10 with this ion, the mean error was +0.7, with a standard deviation of 3.6. For the 20 with this ligand, the mean error was +0.5, with a standard deviation of 1.9.", "scatter": "Independent searches of one solute's outer waters scatter by about 6 kJ/mol, which here is a standard deviation of about 1.5 in the value.", "log₁₀ K of binding": {"ωB97M-V": 2.5, "PBE0-D3(BJ)": 4.5, "r²SCAN-D4": 1.5}, "agreement": "The 3 methods agree in sign, and span 3.0, or 120% of ωB97M-V's value. They share the structures and the model of the water, whose errors aren't in that spread."}, {"model": "with no outer waters", "equation": "[La(C₂H₄NO₂)(H₂O)₈]²⁺ + C₂H₄NO₂⁻ ⇌ [La(C₂H₄NO₂)₂(H₂O)₅]⁺ + 3 H₂O", "known_error": "Against 553 binding constants that were measured, or follow from measured constants, ωB97M-V's values with no outer waters were 9.3 powers of ten off on average (185% of their mean size), with a mean error of +9.3. The other methods' average misses were: PBE0-D3(BJ) 10.0, r²SCAN-D4 10.1, LC-ωPBE-D3(BJ) 10.4, CCSD(T) 9.1 (on 188). Between like-charged cases that differ only in the ion or the ligand, the 2741 changes were off by 121% of their measured mean size, and 93% of the 1754 of a power of ten or more had the right sign. Within one oxidation state, the 2708 changes were off by 120% of their measured mean size, and 93% of the 1736 of a power of ten or more had the right sign. The check of ωB97M-V, whose marks were 2 powers of ten, 50% and 85%, was missed. For the 172 with a ligand that we class, like this one, as binding by two donors, the mean error was +9.8, with a standard deviation of 4.6. For the 137 with this case's charges, the mean error was +7.7, with a standard deviation of 4.2. For the 10 with this ion, the mean error was +6.9, with a standard deviation of 5.5. For the 20 with this ligand, the mean error was +7.0, with a standard deviation of 3.0.", "log₁₀ K of binding": {"ωB97M-V": 9.4, "PBE0-D3(BJ)": 9.2, "r²SCAN-D4": 7.8, "LC-ωPBE-D3(BJ)": 11.2}, "agreement": "The 4 methods agree in sign, and span 3.4, or 36% of ωB97M-V's value. They share the structures and the model of the water, whose errors aren't in that spread.", "in_another_continuum": {"ωB97M-V in C-PCM": 14.8}}], "free_energy's_parts_kJ_per_mol": {"ωB97M-V energy in a vacuum": -546.3, "ωB97M-V SMD solvation": 535.1, "B3LYP-D4 nuclear motion, with spin and symmetry": -42.3, "total with no outer waters": -53.5, "ωB97M-V change to the model with outer waters": 39.5, "total with 12 outer waters": -14.1}, "species": [{"species": "[La(C₂H₄NO₂)(H₂O)₈]²⁺", "spin": "singlet", "coordination_number": 9, "shape": "tricapped trigonal prismatic", "bonds_to_the_centre": [{"donor": "carboxyl O of C₂H₄NO₂", "B3LYP-D4_lengths_Å": [2.643], "ωB97M-V_bond_orders": [0.26]}, {"donor": "H₂O", "B3LYP-D4_lengths_Å": [2.599, 2.641, 2.65, 2.653, 2.655, 2.665, 2.676, 2.709], "ωB97M-V_bond_orders": [0.29, 0.26, 0.25, 0.25, 0.25, 0.24, 0.23, 0.22]}], "ωB97M-V_charges_e": {"La": 1.71, "C₂H₄NO₂": -0.58, "H₂O, on average": 0.11}, "most_positive_proton": {"on": "O", "ωB97M-V_charge_e": 0.426, "B3LYP-D4_bond_length_Å": 0.97}, "ωB97M-V_levels_eV": {"highest filled": -9.86, "lowest empty": 0.309}, "ωB97M-V_dipole_D": 10.57, "ωB97M-V_SMD_solvation_energy_kJ_per_mol": -909.1, "B3LYP-D4_zero_point_energy_kJ_per_mol": 680.8, "symmetry_number": 2, "searched": {"relaxations by the learned potential": 704, "constitutions ranked by DFT": 128, "forms that DFT began to relax": 23}, "other_forms": [{"form": "[La(C₂H₄NO₂)(H₂O)₇]²⁺", "spin": "singlet", "shape": "dodecahedral", "donors": {"carboxyl O of C₂H₄NO₂": 1, "H₂O": 7}, "free_energy_above_it_with_no_outer_waters_kJ_per_mol": {"ωB97M-V": -7.5, "PBE0-D3(BJ)": -11.1, "r²SCAN-D4": -5.0, "LC-ωPBE-D3(BJ)": -13.5}}, {"form": "[La(C₂H₄NO₂)(H₂O)₆]²⁺", "spin": "singlet", "shape": "dodecahedral", "donors": {"amine N of C₂H₄NO₂": 1, "carboxyl O of C₂H₄NO₂": 1, "H₂O": 6}, "free_energy_above_it_with_no_outer_waters_kJ_per_mol": {"ωB97M-V": -8.8, "PBE0-D3(BJ)": -10.4, "r²SCAN-D4": 1.8, "LC-ωPBE-D3(BJ)": -19.4}}], "forms_compared_with_outer_waters": {"about": "Each is from its own search, and as DFT left it. Their free energies are by ωB97M-V and the learned potential's vibrations, and are unsure by about 10 kJ/mol. ", "forms": [{"form": "[La(C₂H₄NO₂)(H₂O)₈]²⁺", "spin": "singlet", "shape": "tricapped trigonal prismatic", "donors": {"carboxyl O of C₂H₄NO₂": 1, "H₂O": 8}, "free_energy_kJ_per_mol": 0}, {"form": "[La(C₂H₄NO₂)(H₂O)₇]²⁺", "spin": "singlet", "shape": "dodecahedral", "donors": {"carboxyl O of C₂H₄NO₂": 1, "H₂O": 7}, "free_energy_kJ_per_mol": 4}]}, "its_clusters_with_outer_waters": [{"hydrogen_bonds_given_to_the_outer_waters": 14, "hydrogen_bonds_taken_from_them": 6, "ωB97M-V_charge_on_them_e": 0.42, "B3LYP-D4_bonds_to_the_centre_Å": {"carboxyl O of C₂H₄NO₂": [2.526], "H₂O": [2.635, 2.663, 2.695, 2.696, 2.7, 2.721, 2.722, 2.723]}, "ωB97M-V_chemical_potential_less_that_with_no_outer_waters_kJ_per_mol": -10.4}]}, {"species": "C₂H₄NO₂⁻", "spin": "singlet", "most_positive_proton": {"on": "N", "ωB97M-V_charge_e": 0.298, "B3LYP-D4_bond_length_Å": 1.021}, "ωB97M-V_most_negative_donor's_charge_e": -0.8, "ωB97M-V_levels_eV": {"highest filled": -9.152, "lowest empty": 1.204}, "ωB97M-V_dipole_D": 8.14, "ωB97M-V_SMD_solvation_energy_kJ_per_mol": -314.9, "B3LYP-D4_zero_point_energy_kJ_per_mol": 174.2, "symmetry_number": 1, "searched": {"relaxations by the learned potential": 132, "constitutions ranked by DFT": 1, "forms that DFT began to relax": 1}, "its_clusters_with_outer_waters": [{"hydrogen_bonds_given_to_the_outer_waters": 0, "hydrogen_bonds_taken_from_them": 6, "ωB97M-V_charge_on_them_e": -0.44, "ωB97M-V_chemical_potential_less_that_with_no_outer_waters_kJ_per_mol": -21.5}, {"hydrogen_bonds_given_to_the_outer_waters": 0, "hydrogen_bonds_taken_from_them": 6, "ωB97M-V_charge_on_them_e": -0.46, "ωB97M-V_chemical_potential_less_that_with_no_outer_waters_kJ_per_mol": -17.7}, {"hydrogen_bonds_given_to_the_outer_waters": 0, "hydrogen_bonds_taken_from_them": 5, "ωB97M-V_charge_on_them_e": -0.42, "ωB97M-V_chemical_potential_less_that_with_no_outer_waters_kJ_per_mol": -10.9}]}, {"species": "[La(C₂H₄NO₂)₂(H₂O)₅]⁺", "spin": "singlet", "coordination_number": 9, "shape": "capped square antiprismatic", "bonds_to_the_centre": [{"donor": "carboxyl O of C₂H₄NO₂", "B3LYP-D4_lengths_Å": [2.528, 2.534], "ωB97M-V_bond_orders": [0.34, 0.34]}, {"donor": "amine N of C₂H₄NO₂", "B3LYP-D4_lengths_Å": [2.712, 2.722], "ωB97M-V_bond_orders": [0.27, 0.27]}, {"donor": "H₂O", "B3LYP-D4_lengths_Å": [2.681, 2.682, 2.684, 2.709, 2.711], "ωB97M-V_bond_orders": [0.24, 0.23, 0.24, 0.22, 0.21]}], "ωB97M-V_charges_e": {"La": 1.61, "C₂H₄NO₂, on average": -0.62, "H₂O, on average": 0.13}, "most_positive_proton": {"on": "O", "ωB97M-V_charge_e": 0.424, "B3LYP-D4_bond_length_Å": 0.97}, "ωB97M-V_levels_eV": {"highest filled": -9.898, "lowest empty": 0.328}, "ωB97M-V_dipole_D": 31.25, "ωB97M-V_SMD_solvation_energy_kJ_per_mol": -596.5, "B3LYP-D4_zero_point_energy_kJ_per_mol": 669.3, "symmetry_number": 0.5, "searched": {"relaxations by the learned potential": 528, "constitutions ranked by DFT": 64, "forms that DFT began to relax": 18}, "other_forms": [{"form": "[La(C₂H₄NO₂)₂(H₂O)₆]⁺", "spin": "singlet", "shape": "capped square antiprismatic", "donors": {"amine N of C₂H₄NO₂": 1, "carboxyl O of C₂H₄NO₂": 2, "H₂O": 6}, "free_energy_above_it_with_no_outer_waters_kJ_per_mol": {"ωB97M-V": 15.8, "PBE0-D3(BJ)": 13.0, "r²SCAN-D4": 8.1, "LC-ωPBE-D3(BJ)": 21.0}}, {"form": "[La(C₂H₄NO₂)₂(H₂O)₄]⁺", "spin": "singlet", "shape": "dodecahedral", "donors": {"amine N of C₂H₄NO₂": 2, "carboxyl O of C₂H₄NO₂": 2, "H₂O": 4}, "free_energy_above_it_with_no_outer_waters_kJ_per_mol": {"ωB97M-V": 1.0, "PBE0-D3(BJ)": -4.4, "r²SCAN-D4": 2.7, "LC-ωPBE-D3(BJ)": -4.6}}], "B3LYP-D4_harmonic_wavenumbers_cm⁻¹": "74i 22i 32 36 42 46 53 63 67 72 76 83 99 101 107 110 117 123 132 138 145 154 173 176 187 190 201 203 216 219 223 245 250 276 289 291 335 338 343 359 361 367 370 428 445 529 533 587 589 700 701 902 906 918 925 1022 1027 1085 1085 1159 1162 1308 1312 1359 1360 1409 1410 1444 1445 1565 1566 1570 1573 1575 1591 1592 1596 1600 3049 3050 3104 3106 3486 3490 3560 3563 3755 3757 3762 3763 3764 3836 3838 3841 3843 3843", "B3LYP-D4_atoms_Å": "La 0.000 0.000 0.000; N -1.280 -2.165 1.015; C -2.605 -2.335 0.411; C -2.633 -1.916 -1.062; O -3.604 -2.274 -1.761; O -1.669 -1.192 -1.479; H -1.361 -2.118 2.032; H -0.695 -2.979 0.813; H -3.321 -1.680 0.932; H -2.991 -3.364 0.494; N -1.626 1.909 -1.057; C -2.991 1.793 -0.534; C -3.020 1.336 0.929; O -1.961 0.799 1.393; O -4.081 1.486 1.573; H -1.225 2.813 -0.794; H -1.639 1.891 -2.078; H -3.527 1.021 -1.109; H -3.573 2.724 -0.626; O 2.556 0.765 -0.291; O 1.053 -0.642 2.380; O 0.648 2.257 1.353; O 1.399 -2.232 -0.629; O 0.728 0.147 -2.577; H 1.005 1.012 -2.917; H 1.789 -0.077 2.664; H -0.174 2.630 1.709; H 3.134 0.103 -0.702; H 1.830 -2.671 0.121; H 1.370 -1.551 2.500; H 2.112 -2.073 -1.267; H -0.014 -0.122 -3.144; H 3.009 1.021 0.527; H 1.046 2.973 0.833", "forms_compared_with_outer_waters": {"about": "Each is from its own search, and as DFT left it. Their free energies are by ωB97M-V and the learned potential's vibrations, and are unsure by about 10 kJ/mol. ", "forms": [{"form": "[La(C₂H₄NO₂)₂(H₂O)₅]⁺", "spin": "singlet", "shape": "tricapped trigonal prismatic", "donors": {"amine N of C₂H₄NO₂": 2, "carboxyl O of C₂H₄NO₂": 2, "H₂O": 5}, "free_energy_kJ_per_mol": 0}, {"form": "[La(C₂H₄NO₂)₂(H₂O)₆]⁺", "spin": "singlet", "shape": "capped square antiprismatic", "donors": {"amine N of C₂H₄NO₂": 1, "carboxyl O of C₂H₄NO₂": 2, "H₂O": 6}, "free_energy_kJ_per_mol": 6}]}, "its_clusters_with_outer_waters": [{"hydrogen_bonds_given_to_the_outer_waters": 9, "hydrogen_bonds_taken_from_them": 8, "ωB97M-V_charge_on_them_e": 0.02, "B3LYP-D4_bonds_to_the_centre_Å": {"carboxyl O of C₂H₄NO₂": [2.556, 2.557], "amine N of C₂H₄NO₂": [2.755, 2.765], "H₂O": [2.618, 2.693, 2.698, 2.718, 2.728]}, "ωB97M-V_chemical_potential_less_that_with_no_outer_waters_kJ_per_mol": -14.7}], "the_first_cluster's_B3LYP-D4_atoms_Å": "La 0.000 0.000 0.000; N -1.346 -2.079 1.229; C -2.749 -2.137 0.819; C -2.924 -1.756 -0.648; O -3.998 -2.039 -1.225; O -1.955 -1.135 -1.196; H -1.281 -2.013 2.245; H -0.869 -2.945 0.969; H -3.327 -1.404 1.403; H -3.218 -3.120 0.985; N -1.901 1.855 -0.731; C -3.077 1.853 0.140; C -2.727 1.487 1.581; O -1.625 0.877 1.767; O -3.540 1.768 2.491; H -1.435 2.765 -0.697; H -2.178 1.710 -1.702; H -3.779 1.077 -0.208; H -3.629 2.807 0.139; O 2.636 0.519 -0.412; O 1.208 -0.706 2.307; O 0.778 2.400 1.038; O 1.154 -2.285 -0.836; O 0.280 0.653 -2.520; H 1.061 0.855 -3.083; H 1.942 -0.067 2.454; H 0.029 2.680 1.588; H 3.129 -0.235 -0.814; H 1.273 -2.828 -0.020; H 0.592 -0.593 3.067; H 2.076 -2.110 -1.139; H -0.394 0.290 -3.128; H 3.033 0.693 0.468; H 0.894 3.108 0.348; O 1.169 4.164 -0.957; H 1.968 3.745 -1.361; H 1.456 5.048 -0.681; O 2.833 -1.473 -4.259; H 2.679 -0.505 -4.300; H 1.946 -1.876 -4.091; O -4.473 -1.268 -3.828; H -4.299 -1.555 -2.895; H -4.871 -2.040 -4.257; O 3.246 2.667 -1.943; H 4.160 2.947 -1.785; H 3.089 1.891 -1.342; O 3.006 1.354 2.192; H 2.274 1.962 1.933; H 3.610 1.853 2.762; O 2.438 1.286 -4.129; H 2.196 1.862 -4.870; H 2.856 1.871 -3.449; O 0.449 -2.719 -3.573; H -0.325 -2.144 -3.765; H 0.556 -2.671 -2.600; O -1.668 -0.902 -3.805; H -2.567 -0.975 -4.184; H -1.847 -1.012 -2.830; O 1.564 -3.368 1.666; H 1.547 -2.443 2.010; H 2.469 -3.680 1.813; O -2.798 1.471 5.139; H -2.518 2.352 5.429; H -3.043 1.583 4.186; O 3.668 -1.614 -1.724; H 3.480 -1.599 -2.704; H 4.447 -2.172 -1.587; O -0.959 -0.427 3.993; H -1.327 0.105 4.723; H -1.289 0.066 3.195"}], "run_times": ["a search by a learned potential (OrbMol-v2, with a cheap continuum), with single points and forces by B3LYP-D4 in C-PCM water in PySCF, 2 runs (37 atoms): 1,342 to 1,880 s each on 8 vCPUs (AMD EPYC, Intel Xeon).", "relaxation of the likeliest forms by B3LYP-D4 in C-PCM water, in PySCF, 6 runs (31 to 40 atoms): 931 to 3,604 s each on 16 vCPUs (AMD EPYC, Intel Xeon).", "a search by a learned potential (OrbMol-v2, with a cheap continuum and a closed-shell stand-in for the centre), with single points and forces by B3LYP-D4 in C-PCM water in PySCF, 2 runs (34 to 37 atoms): 2,043 to 2,154 s each on 8 vCPUs (AMD EPYC, Intel Xeon).", "a search by a learned potential (OrbMol-v2, with a cheap continuum), with single points by B3LYP-D4 in C-PCM water in PySCF, 2 runs (3 to 9 atoms): 18 to 51 s each on 8 vCPUs (AMD EPYC).", "relaxation of the likeliest forms by B3LYP-D4 in C-PCM water, in PySCF, 2 runs (3 to 9 atoms): 17 to 30 s each on 4 vCPUs (AMD EPYC).", "vibrations by B3LYP-D4 in C-PCM water, in PySCF, 2 runs (3 to 9 atoms): 5 to 64 s each on 4 vCPUs (AMD EPYC, Intel Xeon).", "def2-TZVPD single points in PySCF, in four functionals in SMD water, and in ωB97M-V also in C-PCM and a vacuum, 5 runs (3 to 28 atoms): 11 to 1,233 s each on 4 vCPUs (AMD EPYC).", "def2-TZVPD single points in PySCF, in four functionals in SMD water, and in ωB97M-V also in C-PCM and a vacuum, 12 runs (31 to 37 atoms): 743 to 1,806 s each on 8 vCPUs (AMD EPYC, Intel Xeon).", "vibrations by B3LYP-D4 in C-PCM water, in PySCF, 3 runs (34 to 37 atoms): 1,184 to 1,733 s each on 32 vCPUs (AMD EPYC).", "vibrations by B3LYP-D4 in C-PCM water, in PySCF, 3 runs (28 to 31 atoms): 1,282 to 2,195 s each on 16 vCPUs (AMD EPYC, Intel Xeon).", "a search of outer waters by a learned potential (OrbMol-v2, with a cheap continuum), 7 runs (45 to 73 atoms): 724 to 1,943 s each on 32 vCPUs (AMD EPYC).", "relaxation with outer waters by B3LYP-D4 in C-PCM water, in PySCF, 8 runs (67 to 73 atoms): 715 to 2,758 s each on 32 vCPUs (AMD EPYC, Intel Xeon).", "a search of outer waters by a learned potential (OrbMol-v2, with a cheap continuum), with a closed-shell stand-in for the centre, 4 runs (67 to 73 atoms): 1,507 to 2,907 s each on 32 vCPUs (AMD EPYC, Intel Xeon).", "def2-TZVPD single points in PySCF, in three functionals in SMD water, 2 runs (67 to 70 atoms): 1,372 to 1,863 s each on 32 vCPUs (AMD EPYC, Intel Xeon).", "vibrations with outer waters by B3LYP-D4 in C-PCM water, in PySCF, 13 runs (45 to 70 atoms): 1,414 to 6,858 s each on 32 vCPUs (AMD EPYC, Intel Xeon).", "relaxation with outer waters by B3LYP-D4 in C-PCM water, in PySCF, 3 runs (45 atoms): 525 to 1,038 s each on 16 vCPUs (AMD EPYC).", "def2-TZVPD single points in PySCF, in three functionals in SMD water, 3 runs (45 atoms): 602 to 894 s each on 16 vCPUs (AMD EPYC).", "a search by a learned potential (OrbMol-v2, with a cheap continuum), with single points and forces by B3LYP-D4 in C-PCM water in PySCF (40 atoms): 1,450 s on 16 vCPUs (AMD EPYC).", "a search by a learned potential (OrbMol-v2, with a cheap continuum and a closed-shell stand-in for the centre), with single points and forces by B3LYP-D4 in C-PCM water in PySCF (40 atoms): 1,983 s on 16 vCPUs (AMD EPYC).", "def2-TZVPD single points in PySCF, in four functionals in SMD water, and in ωB97M-V also in C-PCM and a vacuum (40 atoms): 1,286 s on 16 vCPUs (Intel Xeon).", "def2-TZVPD single points in PySCF, in three functionals in SMD water, 2 runs (70 to 73 atoms): 1,190 to 1,523 s each on 60 vCPUs (Intel Xeon)."]}